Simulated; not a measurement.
{"formula": "CsSrCdBr5", "space_group": "C2/c", "property": "relaxed structure and formation energy", "method": {"name": "r²SCAN+rVV10", "program": "dft"}, "notes": ["A learned potential took the relaxation's first steps, and DFT finished it. No distortion of lower symmetry was looked for, except any that an order of spins or orbitals brings, so the crystal may be unstable against one.", "The hull is built from a list of measured and predicted phases of these elements, in the same method. Most of those were relaxed by a learned potential and then loosely by DFT, which in a few left the potential's cell as it was.", "A label such as Br1 counts that element's sites, in the structure's order.", "The formation energy is relative to bcc Cs, fcc Sr (ferromagnetic in r²SCAN+rVV10, unlike the real metal; the moments lower that metal by about 8 meV per Sr atom), hcp Cd and solid Br₂.", "Our list of phases has no other structure of this formula, so none was compared.", "The gap of a halide in r²SCAN+rVV10 is typically 25 to 35% too narrow, by our tests."], "structure": {"cell": {"a": 9.733, "b": 13.297, "c": 10.553, "beta": 112.19}, "sites": [["Cs", "4e", 0, 0.3538, 0.25], ["Sr", "4a", 0, 0, 0], ["Cd", "4e", 0, 0.6842, 0.25], ["Br", "4e", 0, 0.0924, 0.25], ["Br", "8f", 0.1193, 0.2101, 0.6109], ["Br", "8f", 0.1809, 0.4269, 0.9503]], "relaxed_in": "r²SCAN+rVV10", "before_relaxation": {"source": "a calculated one from the Alexandria database", "space_group": "C2/c", "cell": {"a": 10.167, "b": 13.559, "c": 11.025, "beta": 114.06}, "sites": [["Cs", "4e", 0, 0.3449, 0.25], ["Sr", "4a", 0, 0, 0], ["Cd", "4e", 0, 0.6865, 0.25], ["Br", "4e", 0, 0.0825, 0.25], ["Br", "8f", 0.1126, 0.2093, 0.6133], ["Br", "8f", 0.1844, 0.4321, 0.9336]]}}, "values": {"formation_energy_eV_per_atom": -1.766, "energy_above_hull_meV_per_atom": 79, "cohesive_energy_eV_per_atom": 3.2, "band_gap_eV": 3.96, "gap_is_direct": true, "least_direct_gap_eV": 3.96, "density_g_per_cm3": 3.85, "volume_Å3_per_atom": 39.52, "magnetic_order": "none", "dimensions_of_bonding": 3, "is_polar": false, "nearest_neighbours_Å": {"Cd–Br": 2.6, "Sr–Br": 2.91, "Cs–Br": 3.47}, "neighbours": {"Cs": "9 Br at 3.47 to 4.27 Å", "Sr": "6 Br (2 at 2.91, 2 at 3.08 and 2 at 3.10 Å) [SrBr₆ octahedron, angles 80 to 100°]", "Cd": "4 Br (2 at 2.60 and 2 at 2.63 Å) [CdBr₄ tetrahedron, angles 99 to 117°]", "Br1": "2 Sr at 2.91 Å (130° apart) and 1 Cs at 3.47 Å", "Br2": "1 Cd at 2.60 Å, 1 Sr at 3.08 Å and 2 Cs at 3.54 and 4.02 Å", "Br3": "1 Cd at 2.63 Å, 1 Sr at 3.10 Å and 2 Cs at 3.64 and 4.27 Å"}, "lowest_mixture_of_other_formulas": [{"formula": "CsSr2Br5", "space_group": "P2_1/c", "share_of_atoms": 0.5, "formation_energy_eV_per_atom": -2.363, "structure_is_by_analogy": true}, {"formula": "CsCdBr3", "space_group": "P6_3/mmc", "share_of_atoms": 0.312, "formation_energy_eV_per_atom": -1.498, "structure_is_from": "the Materials Project"}, {"formula": "CdBr2", "space_group": "P6_3mc", "share_of_atoms": 0.188, "formation_energy_eV_per_atom": -1.048, "structure_is_from": "the Materials Project"}], "energy_above_that_mixture_meV_per_atom": 79}, "notes_on_the_results": {"notes": ["Through its 6 Br, Sr shares corners with 2 Sr (Sr–Br–Sr 130°) and 4 Cd. Through its 4 Br, Cd shares corners with 4 Sr. That count leaves out Cs.", "No moments survive from a start with parallel spins.", "The band gap is direct, at Γ."], "on_the_method": {"known_error": "On compounds with a large volume per atom in our tests, it missed measured formation enthalpies by 0.06 eV per atom and volumes by 1.7% on average. Its competing phases and elements may have used any of our builds. Put on one zero, their energies agreed within 0.13 meV per atom in nine of ten, but about one magnetic run in fifty ended in another state."}}, "run_times": {"relaxation_and_ground_state": ["The learned potential PET-MAD, first guess at the structure, which DFT may not use (16 atoms): 17 s on 4 vCPUs (Intel Xeon).", "r²SCAN+rVV10 single point (16 atoms, 18 k-points, spin-polarised): 10 s on 16 vCPUs (Intel Xeon).", "r²SCAN+rVV10 relaxation, 2 runs (16 atoms): 6 s (63 k-points, 2 steps) and 22 s (18 k-points, 7 steps) on 16 vCPUs.", "r²SCAN+rVV10 single point with band energies (16 atoms, 18 k-points, bands at 58 k-points): 12 s on 16 vCPUs (Intel Xeon).", "r²SCAN+rVV10 single point with band energies (16 atoms, 18 k-points, bands at 5 k-points): 23 s on 4 vCPUs (Intel Xeon).", "Together these used 16 vCPU-minutes."]}}